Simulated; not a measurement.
{"formula": "VSb3(PO4)4", "space_group": "Pm", "property": "relaxed structure and formation energy", "method": {"name": "r²SCAN+U (U = 1 eV on V)", "program": "dft", "known_error": "On oxides and halides with a U in our tests, it missed measured formation enthalpies by 0.03 eV per atom and volumes by 1% on average. Its competing phases and elements may have used any of our builds. Put on one zero, their energies agreed within 0.13 meV per atom in nine of ten, but about one magnetic run in fifty ended in another state."}, "notes": ["A learned potential took the relaxation's first steps, and DFT finished it. No distortion of lower symmetry was looked for, except any that an order of spins or orbitals brings, so the crystal may be unstable against one.", "The values with spin–orbit coupling rest on a further run, with no atom moved and the spins started along c. All the others leave it out.", "The hull is built from a list of measured and predicted phases of these elements, in the same method. Most of those were relaxed by a learned potential and then loosely by DFT, which in a few left the potential's cell as it was.", "The energies of the metals with a U, and of O₂, F₂ and Cl₂, each have a shift that is fitted to measured formation enthalpies.", "A label such as Sb1 counts that element's sites, in the structure's order.", "The formation energy is relative to V's fitted energy, rhombohedral Sb, black P (measured enthalpies usually start from red P or else from white P, which lies higher) and O₂'s fitted energy.", "In our tests on oxides, the gap in r²SCAN with a U missed measured ones by 0.5 eV on average, and was about as often too wide as too narrow.", "r²SCAN+U can choose the wrong magnetic order, or give one to a crystal that really has none."], "caution": "Some of these results are doubtful; see the notes after them.", "values": {"formation_energy_eV_per_atom": -2.148, "energy_above_hull_meV_per_atom": 88, "band_gap_eV": 1.39, "gap_is_direct": false, "least_direct_gap_eV": 1.47, "density_g_per_cm3": 4.11, "volume_Å3_per_atom": 13.41, "magnetic_order": "ferromagnetic", "kind_of_order_is_decided_in_this_method": false, "net_moment_μB_per_formula_unit": 2.0, "formation_energy_with_spin_orbit_eV_per_atom": -2.142, "band_gap_with_spin_orbit_eV": 1.38, "dimensions_of_bonding": 3, "is_polar": true, "nearest_neighbours_Å": {"P–O": 1.51, "V–O": 1.88, "Sb–O": 1.95}, "neighbours": {"V": "6 O at 1.88 to 2.22 Å", "Sb1": "4 O (1 at 1.95, 1 at 2.12 and 2 at 2.18 Å) [SbO₄, all to one side, with angles of 77, 81, 96 and 147°; 2 more O at 2.94 Å]", "Sb2": "6 O (4 at 1.99 to 2.25 and 2 at 2.71 Å) [1 more O at 3.01 Å]", "Sb3": "6 O at 2.09 to 2.42 Å", "P1, P2, P3 and P4": "4 O at 1.51 to 1.57 Å", "O1 and O3": "1 P at 1.51 to 1.53 Å and 1 V at 1.88 to 2.01 Å (P–O–V 139 to 160°)", "O2, O4, O5, O7 and O8": "1 P at 1.52 to 1.57 Å and 1 Sb at 1.95 to 2.12 Å (P–O–Sb 128 to 139°)", "O6 and O10": "1 P at 1.51 to 1.53 Å and 1 Sb at 2.25 to 2.41 Å (P–O–Sb 123 to 127°)", "O9": "1 P at 1.54 Å, 1 V at 2.22 Å (P–O–V 131°) and 1 Sb at 2.71 Å", "O11": "1 P at 1.56 Å, 1 V at 2.10 Å and 1 Sb at 2.25 Å", "O12": "1 P at 1.57 Å and 2 Sb at 2.18 and 2.42 Å"}, "lowest_mixture_of_other_formulas": [{"formula": "SbPO4", "space_group": "P2_1/m", "share_of_atoms": 0.75, "formation_energy_eV_per_atom": -2.124, "structure_is_from": "the Materials Project"}, {"formula": "VPO4", "space_group": "Cmcm", "share_of_atoms": 0.25, "formation_energy_eV_per_atom": -2.574, "structure_is_from": "the Materials Project"}], "energy_above_that_mixture_meV_per_atom": 88}, "structure": {"cell": {"a": 4.961, "b": 6.55, "c": 9.985, "beta": 97.23}, "sites": [["V", "1a", 0.0078, 0, -0.0017], ["Sb", "1a", 0.1027, 0, 0.4416], ["Sb", "1b", 0.5939, 0.5, 0.1039], ["Sb", "1b", 0.694, 0.5, 0.589], ["P", "1a", 0.6165, 0, 0.175], ["P", "1a", 0.6987, 0, 0.6795], ["P", "1b", 0.036, 0.5, 0.8961], ["P", "1b", 0.0942, 0.5, 0.3695], ["O", "1a", 0.3094, 0, 0.1524], ["O", "1a", 0.7128, 0, 0.3265], ["O", "1a", 0.7849, 0, 0.8316], ["O", "1a", 0.9724, 0, 0.6179], ["O", "1b", 0.026, 0.5, 0.7411], ["O", "1b", 0.3995, 0.5, 0.3775], ["O", "1b", 0.7324, 0.5, 0.9256], ["O", "1b", 0.9753, 0.5, 0.2212], ["O", "2c", 0.1754, 0.3045, 0.9567], ["O", "2c", 0.5328, 0.1888, 0.6318], ["O", "2c", 0.7464, 0.1775, 0.1012], ["O", "2c", 0.9817, 0.3197, 0.4494]], "relaxed_in": "r²SCAN+U (U = 1 eV on V)", "before_relaxation": {"source": "a calculated one from the Alexandria database", "space_group": "Pm", "cell": {"a": 5.045, "b": 6.631, "c": 10.139, "beta": 98.58}, "sites": [["V", "1a", 0, 0, 0], ["Sb", "1a", 0.1121, 0, 0.4446], ["Sb", "1b", 0.5867, 0.5, 0.1017], ["Sb", "1b", 0.7065, 0.5, 0.5821], ["P", "1a", 0.6143, 0, 0.1756], ["P", "1a", 0.7064, 0, 0.6744], ["P", "1b", 0.0274, 0.5, 0.8997], ["P", "1b", 0.0985, 0.5, 0.3692], ["O", "1a", 0.3083, 0, 0.1544], ["O", "1a", 0.7169, 0, 0.3263], ["O", "1a", 0.7849, 0, 0.8268], ["O", "1a", 0.9825, 0, 0.6197], ["O", "1b", 0.0202, 0.5, 0.7462], ["O", "1b", 0.4023, 0.5, 0.377], ["O", "1b", 0.7256, 0.5, 0.9253], ["O", "1b", 0.9733, 0.5, 0.2221], ["O", "2c", 0.1691, 0.3063, 0.962], ["O", "2c", 0.5414, 0.188, 0.6228], ["O", "2c", 0.7385, 0.1768, 0.1012], ["O", "2c", 0.9918, 0.3207, 0.4499]]}}, "notes_on_the_results": {"notes": ["The lowest orders that were compared lie within 1 meV per magnetic atom of each other, so in this method the crystal would order only below about 10 K, if at all, unless other pairs of spins couple more strongly.", "Through its 6 O, V shares an edge with 1 P, and corners with 4 Sb and 4 P. Through its 4 O, Sb1 shares corners with 2 Sb (Sb–O–Sb 132°) and 4 P. Through its 6 O, Sb2 shares an edge with 1 P, and corners with 4 V and 4 P. Through its 6 O, Sb3 shares an edge with 1 P, and corners with 2 Sb (Sb–O–Sb 132°) and 4 P. Through its 4 O, each P shares edges with 0 to 1 V and 0 to 1 Sb, and corners with 0 to 2 V and 2 to 4 Sb.", "No other structure of this formula was found to lie lower.", "The magnetic order is undecided, since the lowest states are too close to rank with confidence.", "Occupations of the d shells' natural orbitals, out of 1 for each spin, with U = 1 eV on V: V, majority 0.99 × 2, 0.22, 0.18, 0.16 and minority 0.19, 0.15, 0.11, 0.08, 0.07.", "The electrons with a U may settle in several states, and this is the lowest that a search found in this cell.", "The band gap is indirect, from a point near k = (0.43, 0.5, 0.33) to the zone-boundary point k = (0, 0.5, 0.5). Both edges of the gap belong to the majority spin. The least direct gap within one spin lies at a point near k = (0.39, 0.5, 0.39). Here k is in the reciprocal axes of the conventional cell."]}, "run_times": {"relaxation_and_ground_state": ["The learned potential PET-OMat, first guess at the structure, which DFT may not use (24 atoms): 12 s on 4 vCPUs (Intel Xeon).", "r²SCAN+U single point, 6 runs (24 atoms): from 18 s (16 k-points, spin-polarised, light settings) to 56 s (30 k-points, spin-polarised) on 4 vCPUs (AMD EPYC), summing to 3.2 min.", "r²SCAN+U single point, 15 runs (spin-polarised): from 16 s (24 atoms, 40 k-points, light settings) to 91 s (48 atoms, 70 k-points) on 16 vCPUs (AMD EPYC), summing to 7.2 min.", "r²SCAN+U search for the lowest filling of the orbitals, 2 runs (24 atoms, 12 k-points, spin-polarised, light settings): 31 s to 3.5 min each on 4 vCPUs (AMD EPYC).", "r²SCAN+U relaxation (24 atoms, 30 k-points, spin-polarised, 9 steps): 48 s on 16 vCPUs (AMD EPYC).", "r²SCAN+U single point with band energies, 4 runs (24 atoms, spin-polarised): from 17 s (24 k-points, bands at 16 k-points) to 75 s (140 k-points, bands at 91 k-points) on 16 vCPUs (AMD EPYC), summing to 3.1 min.", "r²SCAN+U+SOC single point with band energies (24 atoms, 24 k-points, bands at 16 k-points): 2.2 min on 16 vCPUs (AMD EPYC).", "Together these used 4.1 vCPU-hours."]}}